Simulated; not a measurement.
{"formula": "CaNi4O8", "space_group": "R-3m", "property": "barrier to an ion's migration", "of": {"ion": "O", "charge": -2, "mechanism": "vacancy", "path": "the easiest"}, "method": {"name": "r²SCAN+U (U = 2.4 eV on Ni) in a supercell, on paths from nudged elastic bands in the learned potential PET-OMat", "program": "The DFT code, with UPET 0.3.1 and ASE 3.30 for the paths", "known_error": "For doubly charged ions in magnets we have compared only two barriers with measurements, and r²SCAN+U was within the measured range for Co in CoO, and 0.4 eV above it for Ni in NiO, where half of that came from a saddle that ended in a higher electronic state."}, "notes": ["The search ran in the learned potential PET-OMat, in a supercell of 104 atoms that repeats every 11.3 Å, with the crystal's lattice held. The vacancy is made by removing O²⁻, against a uniform background charge.", "The remaining notes are on the crystal's structure and ground state.", "In our tests on oxides of divalent Mn or Ni, the gap in r²SCAN with a U was mostly too narrow, by up to 1.8 eV.", "r²SCAN+U can choose the wrong magnetic order, or give one to a crystal that really has none."], "caution": "Some of these results are doubtful; see the notes after them.", "values": {"barrier_eV": null}, "structure": {"cell": {"a": 5.662, "c": 16.746}, "sites": [["Ca", "3a", 0, 0, 0], ["Ni", "3b", 0, 0, 0.5], ["Ni", "9d", 0.5, 0, 0.5], ["O", "6c", 0, 0, 0.2233], ["O", "18h", 0.1557, 0.8443, 0.1073]], "relaxed_in": "r²SCAN+U (U = 2.4 eV on Ni)", "starting_structure": "a calculated one from the Materials Project"}, "ground_state": {"method": "r²SCAN+U", "program": "dft", "energy_above_hull_meV_per_atom": 24, "magnetic_order": "antiferromagnetic"}, "notes_on_the_results": {"notes": ["No barrier is given, since with the charge of O as a simple ion, the vacancy's supercell has no gap left, so either that isn't its charge or the supercell is too small.", "As the potential relaxes it, without DFT, the vacancy is lowest at O1. It is 0.69 eV higher at O2.", "Energies are counted from the vacancy's lowest form, and the potential's values, with the same correction for the cell's size, are in brackets. Those values and all of the potential's other figures below come from structures that the potential relaxed and DFT didn't. The vacancy's hop calculated in r²SCAN+U is one from O1 to O2, of 2.83 Å along a, with its saddle at 1.65 eV (1.62).", "The potential's own energies, on structures that it relaxed and DFT didn't, give 1.62 eV. Taken as they stand, DFT's give a path in the ab plane at 1.65 eV, which includes −0.06 eV for the cell's size, from structures that the potential relaxed and DFT didn't. That figure fails a check, so it may be far off, and doesn't count as a value.", "In the supercell the potential has 1.68 eV for the saddle that limits its own easiest path, and on the same structures, with no atom moved, a second potential, MACE-MPA-0, has 1.55 eV."]}, "run_times": {"this_property": ["The learned potential PET-OMat, relaxations and nudged elastic bands for a vacancy's hops, then single points of the smaller cell in MACE-MPA-0 (103 atoms, at least 7 paths, minima and saddles relaxed again with 311 atoms): 2.3 h on 16 vCPUs (Intel Xeon).", "The learned potential PET-OMat, finite-difference Hessian to precondition DFT's steps, 2 runs (103 atoms): 78 to 96 s each on 4 vCPUs (AMD EPYC).", "r²SCAN+U single point, 10 runs (103 atoms, 4 k-points, spin-polarised, charged cell): 45 to 82 s each on 16 vCPUs (AMD EPYC), summing to 10 min.", "Together these used 39 vCPU-hours."]}}